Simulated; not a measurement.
{"formula": "Ca3PbBr6Cl2", "space_group": "C2/m", "property": "band gap", "method": {"name": "HSE06, without phonons or spin–orbit coupling, but for the values that name the coupling", "program": "dft", "known_error": "In our tests on ten halides of Tl or Pb, HSE06 without spin–orbit coupling missed the measured gap by 0.3 eV on average, either way."}, "notes": ["The change that spin–orbit coupling makes to the gap is from HSE06 made self-consistent with it.", "In our tests on five halides of Tl or Pb, HSE06's gap with the coupling was 0.4 to 1.0 eV narrower than the measured one.", "Coordinates of k are in the reciprocal axes of the conventional cell."], "values": {"band_gap_eV": 4.58, "gap_type": "indirect", "valence_top_at": "zone-boundary point k = (1, 0, −0.5)", "conduction_bottom_at": "zone-boundary point k = (0, 0, 0.5)", "least_direct_gap_eV": 4.62, "least_direct_gap_at": "zone-boundary point k = (1, 0, −0.5)", "band_gap_with_spin_orbit_eV": 3.86, "least_direct_gap_with_spin_orbit_eV": 4.0}, "structure": {"cell": {"a": 14.405, "b": 8.402, "c": 6.266, "beta": 94.19}, "sites": [["Ca", "2a", 0, 0, 0], ["Ca", "4f", 0.25, 0.25, 0.5], ["Pb", "2d", 0, 0.5, 0.5], ["Br", "4i", 0.3337, 0, 0.7578], ["Br", "8j", 0.0946, 0.2426, 0.7676], ["Cl", "4i", 0.1638, 0, 0.2704]], "relaxed_in": "r²SCAN+rVV10", "starting_structure": "a calculated one from the Alexandria database"}, "ground_state": {"method": "r²SCAN+rVV10", "program": "dft", "energy_above_hull_meV_per_atom": 36, "band_gap_eV": 4.08, "band_gap_with_spin_orbit_eV": 3.37, "magnetic_order": "none"}, "run_times": {"this_property": ["HSE06 single point with band energies, 2 runs (12 atoms): 20 s (12 k-points, bands at 2 k-points) and 39 s (18 k-points, bands at 5 k-points) on 16 vCPUs (Intel Xeon).", "HSE06+SOC single point with band energies (12 atoms, 12 k-points, bands at 2 k-points): 87 s on 16 vCPUs (Intel Xeon).", "Together these used 39 vCPU-minutes."]}}